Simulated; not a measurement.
{"material": "amorphous Ca₀.₆Ga₀.₄O₁.₂ on monolayer MoS₂", "family": "amorphous insulators on monolayer channels", "design": {"channel": "MoS2", "host": "Ca", "guest": "Ga", "share": 0.4, "nitrogen": 0}, "what": "one periodic stack of amorphous Ca₀.₆Ga₀.₄O₁.₂ and monolayer MoS₂, with two interfaces", "formula": "Ca36Ga24Mo12H8O76S24", "method": "A stack is periodic, with one perfect trigonal prismatic sheet of 12 formula units between the two faces of a film of the insulator. The film was melted and quenched alone by the learned potential PET-MAD, with every mass set to 25 u, and four hydrogens on each face, which extra anions balance (two H₂O in an oxide). Restraints kept it within 21 Å, the anions apart, and each hydrogen on an anion near its face. That potential, with D3's dispersion, laid the sheet on the film and set the stack's height. Then r²SCAN+rVV10 relaxed its atoms for up to about eight steps at Γ, and r²SCAN at one other k-point lined up the sheet and the film's middle by the potentials at their atoms. The insulator's edges are medians over 6 cells of the glass alone, which PET-MAD quenched and r²SCAN relaxed. They are from PBE0 with 1/ε∞ of exact exchange, in one snapshot of PET-MAD's zero-point and 300 K vibrations. The sheet is cut from the 2H crystal, as r²SCAN+rVV10 relaxes that. Its edges are the free sheet's in HSE06, each moved as spin–orbit coupling moves r²SCAN's. The code is our DFT code, but for the crystal, the spin–orbit shifts and the glass's ε∞, which are VASP's.", "check_against_measurements": {"summary": "This method failed its check, against 20 barriers for holes by photoemission on MoS₂ and WS₂ of one or more layers. A change of insulator was 1.31 eV off (root mean square), where 0.5 was allowed and predicting no change gives 1.28. The values were 1.0 eV off, and the worst, one each of TiO₂ and ZnO, 2.5 eV. Three changes of channel on silica were 0.95 eV off, against 0.57. Six conduction edges by internal photoemission were from 0.4 eV too low to 1.4 eV too high. These figures are from before hydrogen was tethered to the anions in the melt. The channel's gap, which the barrier for electrons subtracts, is unchecked, as are the density, the permittivity and the bonds.", "properties": {}}, "caveats": ["The barriers rest on the dipoles of the film's faces, which the potential and the assumed amount of hydrogen set, and the standard errors leave that out. The potential feels no long-range field, and nothing keeps a film unpolarised. So a stack's barriers are for the film's middle, between faces whose own can differ by 2 eV. An insulator that is grown on a sheet may meet it quite differently, and its screening of the sheet's gap isn't included.", "A stack has a gap if r²SCAN gives it over 0.3 eV at its one k-point. The others are averaged in, and the mean is unsound if they are the majority.", "By our own rule, a cell is partly crystallised if its cations' strongest Bragg peak is over half a perfect crystal's. Glassy ones have 0.15 to 0.4 of it, and some lie between.", "The hybrid's gaps of these glasses can miss those of real films by about 2 eV either way. Silica's is 9.9 eV against a measured 8.9 (Afanas'ev and Stesmans, 2000).", "The quick quench leaves defects in some films, such as molecules of water, or silicon with under four anions."], "this_stack": {"electron_barrier_ev": 2.913, "hole_barrier_ev": 0.418, "r2scan_gap_at_one_k_point_ev": 0.907}, "mean_of_all_stacks": {"electron_barrier_ev": 2.631, "hole_barrier_ev": 0.701, "percent_with_a_gap": 100.0}, "partly_crystallised": false, "strongest_bragg_peak_of_the_cations": 0.182, "closest_pair_across_without_hydrogen": {"atoms": "S–O", "angstrom": 2.83}, "hydrogens_on_no_anion": 0, "oxygens_with_two_or_more_hydrogens": 0, "quench_ps": 15.6, "structure_from_learned_potential": {"lattice_angstrom": [[11.0, 0.0, 0.0], [-5.5, 9.526, 0.0], [0.0, 0.0, 26.719]], "sites_fractional": [["Mo", 0.1626, 0.662, 0.0581], ["S", 0.8305, 0.3305, 0.9986], ["S", 0.8311, 0.329, 0.115], ["Mo", 0.3314, 0.9981, 0.0575], ["S", 0.9968, 0.6626, 0.9996], ["S", 0.9963, 0.6634, 0.116], ["Mo", 0.1647, 0.1639, 0.056], ["S", 0.8304, 0.8286, 0.9987], ["S", 0.8304, 0.8286, 0.1148], ["Mo", 0.3305, 0.4965, 0.057], ["S", 0.9975, 0.1636, 0.998], ["S", 0.0003, 0.1658, 0.1138], ["Mo", 0.4999, 0.831, 0.0577], ["S", 0.1631, 0.4979, 0.9992], ["S", 0.1627, 0.4943, 0.1152], ["Mo", 0.4983, 0.3301, 0.0568], ["S", 0.1637, 0.9949, 0.9985], ["S", 0.1629, 0.9983, 0.115], ["Mo", 0.6648, 0.6621, 0.0574], ["S", 0.3321, 0.3306, 0.9981], ["S", 0.331, 0.3295, 0.1148], ["Mo", 0.8305, 0.9963, 0.0566], ["S", 0.5003, 0.6655, 0.0001], ["S", 0.4981, 0.6633, 0.1156], ["Mo", 0.6642, 0.1634, 0.0566], ["S", 0.3326, 0.8302, 0.0014], ["S", 0.3317, 0.8304, 0.1154], ["Mo", 0.83, 0.496, 0.0575], ["S", 0.4974, 0.1629, 0.9987], ["S", 0.4989, 0.1649, 0.1154], ["Mo", 0.9967, 0.8291, 0.0571], ["S", 0.6647, 0.4965, 0.9989], ["S", 0.6632, 0.4954, 0.1157], ["Mo", 0.9971, 0.33, 0.0563], ["S", 0.6638, 0.9966, 0.9985], ["S", 0.6637, 0.9984, 0.1147], ["O", 0.0686, 0.766, 0.7836], ["Ca", 0.3287, 0.6572, 0.4756], ["O", 0.2366, 0.6228, 0.2221], ["O", 0.769, 0.4726, 0.8535], ["Ca", 0.1596, 0.6594, 0.641], ["O", 0.8872, 0.8642, 0.7356], ["Ca", 0.6663, 0.8419, 0.7279], ["O", 0.1294, 0.563, 0.7227], ["Ga", 0.3116, 0.0663, 0.604], ["Ca", 0.8903, 0.4981, 0.7068], ["O", 0.3799, 0.2168, 0.2812], ["O", 0.7569, 0.8088, 0.3318], ["O", 0.1601, 0.6834, 0.3375], ["O", 0.4872, 0.0774, 0.3525], ["Ca", 0.9734, 0.0509, 0.8069], ["Ca", 0.316, 0.5255, 0.7003], ["Ca", 0.7146, 0.5144, 0.4133], ["O", 0.1112, 0.5868, 0.4372], ["Ga", 0.0151, 0.5595, 0.498], ["Ca", 0.8327, 0.6875, 0.8079], ["O", 0.1972, 0.7606, 0.8988], ["Ca", 0.5442, 0.4494, 0.2866], ["Ga", 0.0894, 0.2252, 0.3407], ["Ga", 0.3437, 0.3163, 0.4745], ["O", 0.7342, 0.006, 0.798], ["Ga", 0.8026, 0.2408, 0.5247], ["O", 0.2798, 0.8894, 0.624], ["O", 0.989, 0.3757, 0.5168], ["Ca", 0.1001, 0.7209, 0.2564], ["O", 0.5664, 0.5629, 0.5928], ["Ca", 0.2752, 0.3356, 0.8613], ["O", 0.4865, 0.8434, 0.876], ["O", 0.8147, 0.6013, 0.2726], ["Ca", 0.5052, 0.1122, 0.2701], ["Ca", 0.335, 0.1824, 0.7719], ["Ca", 0.687, 0.6161, 0.5195], ["Ca", 0.0582, 0.3026, 0.4468], ["Ca", 0.115, 0.9033, 0.8678], ["O", 0.2726, 0.5047, 0.3183], ["O", 0.0527, 0.8851, 0.2888], ["O", 0.3668, 0.6732, 0.6316], ["O", 0.7575, 0.0726, 0.3056], ["O", 0.9597, 0.4485, 0.6259], ["O", 0.6545, 0.9273, 0.3952], ["Ga", 0.7995, 0.0022, 0.5891], ["Ca", 0.7623, 0.6793, 0.6523], ["O", 0.6856, 0.0694, 0.5614], ["O", 0.3724, 0.0644, 0.5402], ["O", 0.6535, 0.067, 0.7024], ["Ga", 0.5463, 0.5346, 0.7651], ["Ca", 0.4794, 0.3895, 0.6447], ["O", 0.5503, 0.6015, 0.7014], ["Ga", 0.3685, 0.6252, 0.2659], ["O", 0.2487, 0.344, 0.6526], ["O", 0.52, 0.6174, 0.2485], ["O", 0.5243, 0.1867, 0.8031], ["O", 0.7094, 0.2855, 0.2454], ["O", 0.0657, 0.1923, 0.2755], ["O", 0.5172, 0.7573, 0.5329], ["Ga", 0.0812, 0.7041, 0.3955], ["O", 0.2974, 0.9302, 0.2301], ["Ca", 0.7101, 0.1854, 0.3739], ["O", 0.3733, 0.8458, 0.7567], ["Ca", 0.0776, 0.1323, 0.6747], ["Ca", 0.4055, 0.988, 0.6944], ["O", 0.7204, 0.7465, 0.4464], ["Ga", 0.5228, 0.6994, 0.5982], ["O", 0.9359, 0.1567, 0.6192], ["O", 0.4266, 0.6775, 0.3982], ["O", 0.9011, 0.8649, 0.8599], ["O", 0.9899, 0.464, 0.2732], ["O", 0.735, 0.3909, 0.3508], ["O", 0.3644, 0.4011, 0.7803], ["O", 0.1992, 0.1141, 0.8365], ["Ca", 0.6694, 0.9362, 0.48], ["O", 0.6959, 0.8461, 0.6285], ["Ca", 0.9557, 0.8756, 0.4344], ["Ca", 0.0688, 0.809, 0.5734], ["Ca", 0.1758, 0.0829, 0.245], ["Ca", 0.407, 0.8772, 0.5578], ["O", 0.2041, 0.0244, 0.715], ["O", 0.0429, 0.2621, 0.8548], ["O", 0.3305, 0.5412, 0.902], ["Ca", 0.6682, 0.8524, 0.2576], ["Ca", 0.0536, 0.3935, 0.7879], ["Ca", 0.55, 0.2197, 0.4926], ["O", 0.9149, 0.6988, 0.3793], ["O", 0.4463, 0.822, 0.2819], ["Ga", 0.3146, 0.6914, 0.8755], ["O", 0.2952, 0.4446, 0.4499], ["O", 0.2549, 0.2879, 0.3735], ["Ga", 0.1, 0.4946, 0.329], ["Ca", 0.6899, 0.211, 0.6338], ["Ga", 0.1984, 0.7057, 0.7707], ["O", 0.0109, 0.334, 0.3665], ["Ga", 0.6869, 0.3479, 0.8], ["O", 0.8523, 0.6543, 0.5791], ["Ga", 0.7969, 0.147, 0.7479], ["O", 0.5464, 0.5378, 0.3662], ["O", 0.3982, 0.8998, 0.4699], ["O", 0.5359, 0.4136, 0.4815], ["O", 0.8178, 0.0101, 0.2062], ["Ga", 0.0761, 0.0656, 0.5372], ["Ca", 0.1059, 0.3586, 0.5904], ["O", 0.1299, 0.0387, 0.6007], ["O", 0.8699, 0.5816, 0.4795], ["O", 0.099, 0.9318, 0.5014], ["O", 0.883, 0.9895, 0.5285], ["O", 0.3453, 0.1586, 0.448], ["O", 0.9831, 0.1954, 0.7416], ["Ga", 0.808, 0.4314, 0.2875], ["Ca", 0.5222, 0.9863, 0.814], ["O", 0.1861, 0.8937, 0.4091], ["O", 0.7138, 0.4378, 0.6533], ["Ga", 0.0473, 0.8525, 0.7232], ["O", 0.7342, 0.1816, 0.4617], ["Ga", 0.8893, 0.7527, 0.3159], ["Ca", 0.6829, 0.8364, 0.8657], ["O", 0.6882, 0.4858, 0.76], ["Ga", 0.2754, 0.974, 0.4722], ["O", 0.6272, 0.6937, 0.8026], ["Ca", 0.4052, 0.8632, 0.3753], ["O", 0.1799, 0.2466, 0.5166], ["O", 0.159, 0.6731, 0.5427], ["O", 0.718, 0.3299, 0.5559], ["O", 0.2094, 0.5981, 0.8216], ["O", 0.8263, 0.3241, 0.7695], ["Ga", 0.6155, 0.7286, 0.3904], ["Ga", 0.8269, 0.4847, 0.5964], ["O", 0.9938, 0.7202, 0.6738], ["Ga", 0.809, 0.9923, 0.3533], ["Ca", 0.3127, 0.118, 0.3627], ["O", 0.9756, 0.0722, 0.3877], ["Ca", 0.8857, 0.2183, 0.2448], ["Ga", 0.3581, 0.4842, 0.3809], ["O", 0.4607, 0.176, 0.6438], ["H", 0.8445, 0.9947, 0.1739], ["H", 0.3874, 0.8486, 0.2624], ["H", 0.3183, 0.9135, 0.1966], ["H", 0.1589, 0.5283, 0.2194], ["H", 0.2342, 0.7982, 0.9315], ["H", 0.778, 0.4389, 0.8856], ["H", 0.0018, 0.2688, 0.8856], ["H", 0.3821, 0.5684, 0.933]]}, "structure_after_r2scan": {"lattice_angstrom": [[11.0, 0.0, 0.0], [-5.5, 9.526, 0.0], [0.0, 0.0, 26.719]], "sites_fractional": [["Mo", 0.1416, 0.5367, 0.0607], ["S", 0.8091, 0.2034, 0.0021], ["S", 0.8073, 0.2036, 0.1187], ["Mo", 0.3082, 0.8702, 0.0599], ["S", 0.9747, 0.5364, 0.002], ["S", 0.9748, 0.5368, 0.1193], ["Mo", 0.1417, 0.0367, 0.0607], ["S", 0.8076, 0.7029, 0.0023], ["S", 0.8081, 0.7025, 0.1197], ["Mo", 0.3077, 0.37, 0.0609], ["S", 0.9746, 0.0364, 0.0023], ["S", 0.9759, 0.036, 0.119], ["Mo", 0.4755, 0.7034, 0.0595], ["S", 0.1411, 0.3694, 0.0024], ["S", 0.1413, 0.3704, 0.1197], ["Mo", 0.4756, 0.2036, 0.0607], ["S", 0.1397, 0.8708, 0.0022], ["S", 0.1413, 0.8689, 0.1187], ["Mo", 0.6418, 0.5361, 0.0609], ["S", 0.3082, 0.2035, 0.0023], ["S", 0.3089, 0.2037, 0.1194], ["Mo", 0.8077, 0.8692, 0.061], ["S", 0.4758, 0.5348, 0.0025], ["S", 0.4749, 0.5377, 0.1192], ["Mo", 0.6416, 0.0356, 0.0601], ["S", 0.3074, 0.7035, 0.0022], ["S", 0.3104, 0.7051, 0.1182], ["Mo", 0.808, 0.3702, 0.0605], ["S", 0.4754, 0.0374, 0.0016], ["S", 0.4755, 0.0357, 0.1187], ["Mo", 0.9742, 0.7029, 0.0605], ["S", 0.6417, 0.37, 0.0022], ["S", 0.6421, 0.3698, 0.1196], ["Mo", 0.9749, 0.2032, 0.061], ["S", 0.6433, 0.8699, 0.0013], ["S", 0.64, 0.8682, 0.1189], ["O", 0.0785, 0.8003, 0.7826], ["Ca", 0.3264, 0.6869, 0.4759], ["O", 0.2213, 0.6397, 0.2208], ["O", 0.8012, 0.5139, 0.8524], ["Ca", 0.167, 0.6875, 0.6391], ["O", 0.8945, 0.8912, 0.7353], ["Ca", 0.6777, 0.8726, 0.7253], ["O", 0.145, 0.6, 0.7233], ["Ga", 0.3145, 0.0955, 0.6052], ["Ca", 0.8985, 0.527, 0.7054], ["O", 0.3891, 0.2514, 0.2822], ["O", 0.7486, 0.8387, 0.3264], ["O", 0.1542, 0.7146, 0.3357], ["O", 0.489, 0.1095, 0.3546], ["Ca", 0.9907, 0.082, 0.8034], ["Ca", 0.3295, 0.5599, 0.6989], ["Ca", 0.7131, 0.5478, 0.4105], ["O", 0.1126, 0.6206, 0.4339], ["Ga", 0.0145, 0.5869, 0.4949], ["Ca", 0.8444, 0.7197, 0.8051], ["O", 0.2475, 0.8262, 0.9027], ["Ca", 0.5446, 0.4848, 0.2851], ["Ga", 0.0846, 0.2537, 0.338], ["Ga", 0.347, 0.351, 0.4746], ["O", 0.746, 0.0362, 0.7971], ["Ga", 0.8035, 0.2686, 0.5234], ["O", 0.2794, 0.9156, 0.6208], ["O", 0.9888, 0.4027, 0.513], ["Ca", 0.0969, 0.7517, 0.2559], ["O", 0.5716, 0.5981, 0.5928], ["Ca", 0.2894, 0.3629, 0.8566], ["O", 0.5074, 0.8708, 0.879], ["O", 0.8065, 0.628, 0.2701], ["Ca", 0.5164, 0.1462, 0.2733], ["Ca", 0.3552, 0.2064, 0.7688], ["Ca", 0.6906, 0.65, 0.5185], ["Ca", 0.0584, 0.3244, 0.4447], ["Ca", 0.1311, 0.9303, 0.863], ["O", 0.2655, 0.5334, 0.3175], ["O", 0.0394, 0.9117, 0.2808], ["O", 0.3933, 0.7359, 0.6388], ["O", 0.7479, 0.1037, 0.3024], ["O", 0.9662, 0.4785, 0.6245], ["O", 0.6542, 0.9581, 0.3931], ["Ga", 0.8071, 0.035, 0.5878], ["Ca", 0.7713, 0.7102, 0.6506], ["O", 0.6887, 0.0985, 0.5612], ["O", 0.3746, 0.0988, 0.5403], ["O", 0.6656, 0.0944, 0.7009], ["Ga", 0.5579, 0.5618, 0.7635], ["Ca", 0.4877, 0.4191, 0.6428], ["O", 0.562, 0.6318, 0.7004], ["Ga", 0.3589, 0.6518, 0.2646], ["O", 0.2584, 0.3841, 0.6482], ["O", 0.5101, 0.6459, 0.2443], ["O", 0.5415, 0.2244, 0.8109], ["O", 0.7109, 0.3177, 0.2396], ["O", 0.0571, 0.2102, 0.2732], ["O", 0.5183, 0.7881, 0.5335], ["Ga", 0.0777, 0.7383, 0.394], ["O", 0.3022, 0.9643, 0.2323], ["Ca", 0.7122, 0.2176, 0.3753], ["O", 0.3812, 0.8914, 0.7616], ["Ca", 0.0896, 0.1707, 0.6724], ["Ca", 0.4196, 0.9961, 0.6888], ["O", 0.7188, 0.7754, 0.4438], ["Ga", 0.5321, 0.738, 0.5995], ["O", 0.9437, 0.1904, 0.6171], ["O", 0.4238, 0.708, 0.3975], ["O", 0.9182, 0.8977, 0.858], ["O", 0.9861, 0.4923, 0.2729], ["O", 0.728, 0.4173, 0.3473], ["O", 0.3755, 0.4251, 0.7768], ["O", 0.2154, 0.1429, 0.8332], ["Ca", 0.6699, 0.9646, 0.4782], ["O", 0.7097, 0.8803, 0.6281], ["Ca", 0.9544, 0.9087, 0.4333], ["Ca", 0.0746, 0.8377, 0.5712], ["Ca", 0.1891, 0.1179, 0.2464], ["Ca", 0.4194, 0.9182, 0.5563], ["O", 0.2082, 0.0575, 0.7121], ["O", 0.0582, 0.2917, 0.8527], ["O", 0.3323, 0.5632, 0.9028], ["Ca", 0.6569, 0.8807, 0.2541], ["Ca", 0.066, 0.4271, 0.7868], ["Ca", 0.5521, 0.2541, 0.4928], ["O", 0.913, 0.7347, 0.3756], ["O", 0.4398, 0.8486, 0.2803], ["Ga", 0.3321, 0.723, 0.8764], ["O", 0.294, 0.4746, 0.449], ["O", 0.2487, 0.3175, 0.3718], ["Ga", 0.0939, 0.5251, 0.3304], ["Ca", 0.6983, 0.2424, 0.6336], ["Ga", 0.2093, 0.741, 0.772], ["O", 0.003, 0.3591, 0.3648], ["Ga", 0.7041, 0.3821, 0.8015], ["O", 0.8576, 0.6833, 0.5768], ["Ga", 0.8077, 0.1769, 0.747], ["O", 0.5427, 0.5688, 0.3641], ["O", 0.3979, 0.9308, 0.4697], ["O", 0.5393, 0.4485, 0.4803], ["O", 0.8201, 0.0402, 0.2027], ["Ga", 0.0803, 0.0957, 0.5365], ["Ca", 0.1096, 0.3886, 0.5856], ["O", 0.1332, 0.0686, 0.6001], ["O", 0.8732, 0.6148, 0.4755], ["O", 0.1003, 0.9616, 0.5001], ["O", 0.8867, 0.0205, 0.5262], ["O", 0.3465, 0.1923, 0.4483], ["O", 0.9946, 0.2283, 0.7403], ["Ga", 0.803, 0.4598, 0.2843], ["Ca", 0.5372, 0.0217, 0.8179], ["O", 0.187, 0.9277, 0.4075], ["O", 0.7208, 0.4684, 0.6522], ["Ga", 0.0563, 0.8839, 0.7208], ["O", 0.7299, 0.2074, 0.4614], ["Ga", 0.8817, 0.7829, 0.3122], ["Ca", 0.7035, 0.872, 0.8619], ["O", 0.6995, 0.5134, 0.7596], ["Ga", 0.2767, 0.0067, 0.4715], ["O", 0.6346, 0.7179, 0.8026], ["Ca", 0.401, 0.8934, 0.3762], ["O", 0.182, 0.2778, 0.5163], ["O", 0.1579, 0.694, 0.5412], ["O", 0.723, 0.3612, 0.5548], ["O", 0.2161, 0.634, 0.8243], ["O", 0.8369, 0.3533, 0.7685], ["Ga", 0.6122, 0.7597, 0.3882], ["Ga", 0.834, 0.5153, 0.5952], ["O", 0.0021, 0.7482, 0.6726], ["Ga", 0.803, 0.0218, 0.349], ["Ca", 0.3189, 0.156, 0.3642], ["O", 0.9697, 0.0983, 0.3835], ["Ca", 0.8831, 0.2499, 0.2431], ["Ga", 0.3547, 0.5148, 0.3798], ["O", 0.4661, 0.1996, 0.6453], ["H", 0.901, 0.039, 0.2161], ["H", 0.3824, 0.8804, 0.2622], ["H", 0.3266, 0.9529, 0.1987], ["H", 0.1354, 0.5527, 0.2284], ["H", 0.3253, 0.8977, 0.9219], ["H", 0.8003, 0.4801, 0.8856], ["H", 0.0176, 0.3014, 0.8832], ["H", 0.3988, 0.5914, 0.9298]]}, "definitions": "The barrier for holes is the channel's valence edge less the insulator's, and that for electrons is the insulator's conduction edge less the channel's. By our own rule, the glass's valence edge passes over one filled level for every 20 anions, which in oxides usually puts it 0.2 to 0.7 eV under the highest, and with nitrogen can put it further. Its conduction edge passes over up to as many empty levels that are spread over fewer than ten atoms.", "run_times": ["r²SCAN and HSE06 on the channel in our DFT code, 2 runs (3 to 12 atoms): 8 to 30 s each on 16 vCPUs (AMD EPYC, Intel Xeon).", "melt, quench and vibrations of the glass with PET-MAD, 6 runs (121 atoms): 2,902 to 3,726 s each on 4 vCPUs (AMD EPYC).", "r²SCAN relaxation of the glass in our DFT code, 6 runs (121 atoms): 150 to 550 s each on 16 vCPUs (AMD EPYC, Intel Xeon).", "levels of the glass in our DFT code, once with HSE06 and twice with dielectric-dependent PBE0, 6 runs (121 atoms): 398 to 678 s each on 16 vCPUs (AMD EPYC, Intel Xeon).", "melt and quench of the film with PET-MAD, 16 runs (144 atoms): 1,840 to 4,546 s each on 4 vCPUs (AMD EPYC).", "relaxation of the sheet on the film with PET-MAD and D3, 16 runs (180 atoms): 439 to 1,030 s each on 4 vCPUs (AMD EPYC).", "r²SCAN+rVV10 relaxation of the stack in our DFT code, 16 runs (180 atoms): 79 to 200 s each on 16 vCPUs (AMD EPYC, Intel Xeon)."]}